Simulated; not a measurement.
{"formula": "Tl2Sn(PO4)2", "space_group": "P-3", "property": "electric field gradients and quadrupole couplings", "method": {"name": "r²SCAN", "program": "dft", "known_error": "In our tests on 74 crystals, 83 quadrupole couplings of various elements lay typically 10% from the measured ones, and within 25% four times in five, though small ones can be far off."}, "notes": ["The gradients are for atoms at rest. Vzz is the tensor's principal value of largest size. A coupling is the size of eQVzz/h, for the isotope's tabulated quadrupole moment Q (Stone, IAEA, INDC(NDS)-0833, 2021). A site's number counts its element's sites in the structure's order.", "Spin–orbit coupling is left out, which can move the gradients at and beside Tl and Sn. In our tests it moved some heavy elements' by next to nothing, and Bi's in Bi₂Se₃ by over half.", "We haven't compared a gradient at Tl with measurement, so the known error doesn't cover it.", "The remaining notes are on the crystal's structure and ground state.", "The gap in r²SCAN is typically 20 to 30% too narrow, by our tests.", "With spin–orbit coupling a gap in r²SCAN is usually too narrow, so it needn't be nearer the real one than the gap without."], "structure": {"cell": {"a": 4.97, "c": 9.744}, "sites": [["Tl", "2d", "1/3", "2/3", 0.3586], ["Sn", "1a", 0, 0, 0], ["P", "2d", "1/3", "2/3", 0.8241], ["O", "2d", "1/3", "2/3", 0.6681], ["O", "6g", 0.0579, 0.3567, 0.876]], "relaxed_in": "r²SCAN", "starting_structure": "a guess, made by putting other elements into another crystal's structure, and relaxing or resizing it with learned potentials"}, "values": {"sites": {"Tl": {"Vzz_1e21_V_per_m2": 2.25, "asymmetry": 0.0}, "Sn": {"Vzz_1e21_V_per_m2": -0.64, "asymmetry": 0.0}, "P": {"Vzz_1e21_V_per_m2": -2.5, "asymmetry": 0.0}, "O1": {"Vzz_1e21_V_per_m2": 7.47, "asymmetry": 0.0, "Vzz_axis": "along c (towards a neighbouring P)", "isotope": "17O", "quadrupole_coupling_size_MHz": 4.62, "highest_NQR_line_MHz": 1.39}, "O2": {"Vzz_1e21_V_per_m2": 11.0, "asymmetry": 0.47, "Vzz_axis": "at 16° to its shortest bond (to P)", "isotope": "17O", "quadrupole_coupling_size_MHz": 6.81, "highest_NQR_line_MHz": 1.96}}}, "ground_state": {"method": "r²SCAN", "program": "dft", "energy_above_hull_meV_per_atom": 0, "magnetic_order": "none"}, "notes_on_the_results": {"notes": ["By Löwdin's projections, O1's p orbital along the axis of Vzz holds 1.56 electrons, and the two across it 1.75 each on average; O2's p orbital along the axis of Vzz holds 1.52 electrons, and the two across it 1.80 each on average. These counts move charge from anions to cations, so they compare only between sites with like neighbours, and to about 0.03 electron. In our tests such counts followed large changes of a gradient, but not always those of about 10%."]}, "run_times": {"this_property": ["r²SCAN single point with electric field gradients (13 atoms, 243 k-points): 18 s on 4 vCPUs (Intel Xeon).", "r²SCAN single point (13 atoms, 243 k-points): 35 s on 4 vCPUs (Intel Xeon).", "Together these used 3.5 vCPU-minutes."]}}